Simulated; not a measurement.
{"formula": "CaIn(BO3)2", "space_group": "R-3", "property": "plasma frequency and Fermi velocity", "method": {"name": "r²SCAN", "program": "The DFT code and BoltzTraP2 26.3.1", "known_error": "In our tests on 28 metals, its plasma frequencies missed the measured ones by 13% in the median and were mostly too high, most of all in the magnets Fe and FeSn, at 1.7 and 2.6 times the measured."}, "notes": ["BoltzTraP2 interpolated the bands from 904 irreducible k-points. The sums over the Fermi surface are at 300 K, without spin–orbit coupling. The plasma frequency is Drude's, unscreened. All electrons are taken to have one mean free path λ, which isn't calculated. Correlations that make electrons heavier are left out.", "These are the figures of the magnetic order that is given, and can change much with that order.", "The remaining notes are on the crystal's structure and ground state.", "r²SCAN can give a metal moments that are too large, or that the real one lacks, and can choose the wrong order."], "caution": "The crystal's structure or ground state is in some doubt; see the notes after the results.", "structure": {"cell": {"a": 4.917, "c": 16.561}, "sites": [["Ca", "3a", 0, 0, 0], ["In", "3b", 0, 0, 0.5], ["B", "6c", 0, 0, 0.2427], ["O", "18f", 0.0165, 0.2859, 0.2443]], "relaxed_in": "r²SCAN", "starting_structure": "a calculated one from the Alexandria database"}, "values": {"plasma_frequency_eV": 1.51, "rms_fermi_velocity_1e5_m_per_s": 1.92, "resistivity_times_mean_free_path_1e-16_ohm_m2": 43.1, "lowest_plasma_frequency_eV": 0.36, "highest_plasma_frequency_eV": 1.83, "resistivity_times_mean_free_path_along_best_axis_1e-16_ohm_m2": 29.4, "resistivity_times_mean_free_path_along_worst_axis_1e-16_ohm_m2": 578, "spin_polarisation_of_current_percent": -100}, "ground_state": {"method": "r²SCAN", "program": "dft", "energy_above_hull_meV_per_atom": 107, "magnetic_order": "ferromagnetic", "kind_of_order_is_decided_in_this_method": false}, "notes_on_the_results": {"notes": ["The plasma frequency is 1.83 eV in the ab plane and 0.36 along c, with a root mean square of 1.51.", "The resistivity times λ is 29.4 × 10⁻¹⁶ Ω m² in the ab plane and 578 along c, with a harmonic mean of 43.1.", "The mean plasma frequency is 0.00 eV for the majority spin and 1.51 eV for the minority spin, which add in squares. In these sums the two spins have 0.00 and 0.27 states per eV and atom. With one relaxation time, the current's spin polarisation is 100%, in favour of the minority spin.", "The remaining notes are on the crystal's structure and ground state.", "The magnetic order is undecided, since a rougher run with opposed spins, which are slight within the atomic spheres, ended near or below parallel spins and wasn't followed up.", "The crystal's carriers and moments are those of holes in its anions' p bands. A functional without exact exchange spreads such holes too far, and so can a hybrid on the same symmetric structure. A real crystal would probably trap them, on single anions or in bonds between two, and not be a magnetic metal."]}, "run_times": {"this_property": ["r²SCAN single point with band energies, 5 runs (10 atoms, 800 k-points, spin-polarised): from 11 s (bands at 114 k-points) to 27 s (bands at 904 k-points) on 16 vCPUs (AMD EPYC), summing to 91 s.", "BoltzTraP2, band interpolation and Boltzmann transport, 3 runs (10 atoms, 4 bands): from 4 s (114 irreducible k-points) to 6 s (904 irreducible k-points) on 4 vCPUs (AMD EPYC), summing to 14 s.", "Together these used 25 vCPU-minutes."]}}